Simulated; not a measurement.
{"formula": "Cu(O2)(SeO3)", "space_group": "P2_1/c", "property": "relaxed structure and formation energy", "method": {"name": "r²SCAN", "program": "dft", "known_error": "On oxides and halides in our tests, it missed measured formation enthalpies by 0.07 eV per atom and volumes by 1% on average. Its competing phases and elements may have used any of our builds. Put on one zero, their energies agreed within 0.13 meV per atom in nine of ten, but about one magnetic run in fifty ended in another state."}, "notes": ["DFT took every step of the relaxation. No distortion of lower symmetry was looked for, except any that an order of spins or orbitals brings, so the crystal may be unstable against one.", "The hull is built from a list of measured and predicted phases of these elements, in the same method. Most of those were relaxed by a learned potential and then loosely by DFT, which in a few left the potential's cell as it was.", "In our tests the cohesive energies of 22 transition metals missed by 0.4 eV per atom on average, and a compound carries its elements' errors in proportion.", "A label such as O1 counts that element's sites, in the structure's order.", "The formation energy is relative to fcc Cu, trigonal Se and O₂ molecules.", "Its gap is called direct or indirect in the zone of the magnetic cell, which is twice as large as the crystal's primitive cell and folds its bands.", "r²SCAN can choose the wrong magnetic order, or give one to a crystal that really has none."], "caution": "Some of these results are doubtful; see the notes after them.", "values": {"formation_energy_eV_per_atom": -0.517, "energy_above_hull_meV_per_atom": 81, "cohesive_energy_eV_per_atom": 3.46, "band_gap_eV": 1.29, "gap_is_direct": false, "least_direct_gap_eV": 1.35, "density_g_per_cm3": 4.06, "volume_Å3_per_atom": 12.99, "magnetic_order": "antiferromagnetic", "kind_of_order_is_decided_in_this_method": true, "net_moment_μB_per_formula_unit": 0.0, "dimensions_of_bonding": 3, "is_polar": false, "nearest_neighbours_Å": {"O–O": 1.2, "Se–O": 1.69, "Cu–O": 1.92}, "neighbours": {"Cu": "5 O (4 at 1.92 to 2.02 and 1 at 2.59 Å) [2 more O at 2.88 to 2.95 Å]", "Se": "3 O (1 at 1.69, 1 at 1.70 and 1 at 1.79 Å) [SeO₃ trigonal pyramid]", "O1 and O5": "1 Se at 1.69 to 1.70 Å and 1 Cu at 1.92 to 1.97 Å (Se–O–Cu 114 to 132°)", "O2": "1 Se at 1.79 Å and 2 Cu at 1.96 and 2.02 Å", "O3": "1 O at 1.20 Å", "O4": "1 O at 1.20 Å and 1 Cu at 2.59 Å (O–O–Cu 131°)"}, "shortest_distances_of_other_pairs_Å": {"Cu–Cu": 3.09}, "lowest_mixture_of_other_formulas": [{"formula": "CuSeO4", "space_group": "Pnma", "share_of_atoms": 0.857, "formation_energy_eV_per_atom": -0.693, "structure_is_from": "the Materials Project"}, {"formula": "O2", "space_group": "C2/m", "share_of_atoms": 0.143, "formation_energy_eV_per_atom": -0.028, "structure_is_from": "the Materials Project"}], "energy_above_that_mixture_meV_per_atom": 81}, "structure": {"cell": {"a": 5.324, "b": 10.476, "c": 6.878, "beta": 108.53}, "sites": [["Cu", "4e", 0.0504, 0.1192, -0.1142], ["Se", "4e", 0.3661, 0.6562, 0.378], ["O", "4e", 0.1488, 0.7224, 0.8533], ["O", "4e", 0.2216, 0.5464, 0.5108], ["O", "4e", 0.2816, 0.0486, 0.563], ["O", "4e", 0.1626, 0.0555, 0.3825], ["O", "4e", 0.379, 0.2048, -0.0835]], "relaxed_in": "r²SCAN", "before_relaxation": {"source": "a calculated one from the Alexandria database", "space_group": "P2_1/c", "cell": {"a": 6.202, "b": 9.069, "c": 9.64, "beta": 123.6}, "sites": [["Cu", "4e", 0.1525, 0.1327, 0.0136], ["Se", "4e", 0.2433, 0.6294, 0.3323], ["O", "4e", 0.1133, 0.7044, 0.7628], ["O", "4e", 0.1323, 0.5787, 0.4678], ["O", "4e", 0.2027, 0.1697, 0.6058], ["O", "4e", 0.2592, 0.0687, 0.5423], ["O", "4e", 0.44, 0.1691, 0.0004]]}}, "notes_on_the_results": {"notes": ["The crystal's relaxation moved far from the starting structure.", "Through its 5 O, Cu shares an edge with 1 Cu, and corners with 4 Se. Through its 3 O, Se shares corners with 4 Cu.", "Started from a learned potential's guess instead, DFT ends with 20 of the 28 atoms over 0.15 Å from the places that are given, by up to 0.59 Å for O, in a cell that is strained by up to 5%. That is 89 meV higher for all 28 atoms together, though on another k-mesh.", "Another structure of this formula, one from the Materials Project in space group P2_1/c too, lies 3 meV per atom above the crystal, which counts as a tie, and its volume is about 3% larger.", "Without a U, the gap in r²SCAN of a compound with moments on an open d shell can be several times too narrow."]}, "run_times": {"relaxation_and_ground_state": ["The learned potential PET-MAD, first guess at the structure, which DFT may not use (28 atoms): 24 s on 4 vCPUs (AMD EPYC).", "r²SCAN single point, 58 runs (spin-polarised): from 7 s (28 atoms, 48 k-points, light settings) to 96 s (28 atoms, 128 k-points) on 16 vCPUs, summing to 24 min.", "r²SCAN single point, 2 runs (28 atoms, light settings): 33 s (36 k-points) and 33 s (40 k-points) on 4 vCPUs (Intel Xeon).", "r²SCAN relaxation, 18 runs (spin-polarised): from 18 s (28 atoms, 108 k-points, 2 steps) to 6.5 min (56 atoms, 24 k-points, 34 steps) on 16 vCPUs, summing to 29 min.", "r²SCAN single point, 2 runs (56 atoms, 20 k-points, spin-polarised, light settings): 20 to 61 s each on 16 vCPUs.", "r²SCAN single point with band energies, 2 runs (56 atoms, 60 k-points, spin-polarised): 53 s (bands at 15 k-points) and 99 s (bands at 48 k-points) on 16 vCPUs (Intel Xeon).", "Together these used 15 vCPU-hours."]}}